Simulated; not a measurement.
{"formula": "Ti4SbAsN2", "space_group": "P-6m2", "property": "plasma frequency and Fermi velocity", "method": {"name": "r²SCAN", "program": "The DFT code and BoltzTraP2 26.3.1", "known_error": "In our tests on 28 metals, its plasma frequencies missed the measured ones by 13% in the median and were mostly too high, most of all in the magnets Fe and FeSn, at 1.7 and 2.6 times the measured."}, "notes": ["BoltzTraP2 interpolated the bands from 176 irreducible k-points. The sums over the Fermi surface are at 300 K, without spin–orbit coupling. The plasma frequency is Drude's, unscreened. All electrons are taken to have one mean free path λ, which isn't calculated. Correlations that make electrons heavier are left out."], "structure": {"cell": {"a": 3.222, "c": 12.157}, "sites": [["Ti", "2g", 0, 0, 0.3492], ["Ti", "2h", "1/3", "2/3", 0.1781], ["Sb", "1a", 0, 0, 0], ["As", "1d", "1/3", "2/3", 0.5], ["N", "2i", "2/3", "1/3", 0.2621]], "relaxed_in": "r²SCAN", "starting_structure": "a calculated one from the Open Quantum Materials Database"}, "values": {"plasma_frequency_eV": 3.92, "rms_fermi_velocity_1e5_m_per_s": 3.87, "resistivity_times_mean_free_path_1e-16_ohm_m2": 13.9, "lowest_plasma_frequency_eV": 3.78, "highest_plasma_frequency_eV": 3.99, "resistivity_times_mean_free_path_along_best_axis_1e-16_ohm_m2": 12.9, "resistivity_times_mean_free_path_along_worst_axis_1e-16_ohm_m2": 16.4}, "ground_state": {"method": "r²SCAN", "program": "dft", "energy_above_hull_meV_per_atom": 114, "magnetic_order": "none"}, "notes_on_the_results": {"notes": ["The plasma frequency is 3.99 eV in the ab plane and 3.78 along c, with a root mean square of 3.92. On their own k-mesh, these sums have 0.53 states per eV and atom at the Fermi level.", "The resistivity times λ is 12.9 × 10⁻¹⁶ Ω m² in the ab plane and 16.4 along c, with a harmonic mean of 13.9."]}, "run_times": {"this_property": ["r²SCAN single point with band energies, 2 runs (8 atoms, 576 k-points): 16 s (bands at 72 k-points) and 24 s (bands at 176 k-points) on 4 vCPUs (Intel Xeon).", "r²SCAN single point with band energies (8 atoms, 576 k-points, bands at 320 k-points): 16 s on 16 vCPUs (AMD EPYC).", "BoltzTraP2, band interpolation and Boltzmann transport, 2 runs (8 atoms, 8 bands): 4 s (176 irreducible k-points) and 5 s (72 irreducible k-points) on 4 vCPUs (AMD EPYC).", "Together these used 7.5 vCPU-minutes."]}}